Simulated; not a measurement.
{"formula": "K8(BO2)(BO3)2", "space_group": "C2/m", "property": "relaxed structure and formation energy", "method": {"name": "r²SCAN", "program": "dft", "known_error": "On oxides and halides in our tests, it missed measured formation enthalpies by 0.07 eV per atom and volumes by 1% on average. Its competing phases and elements may have used any of our builds. Put on one zero, their energies agreed within 0.13 meV per atom in nine of ten, but about one magnetic run in fifty ended in another state."}, "notes": ["A learned potential took the relaxation's first steps, and DFT finished it. No distortion of lower symmetry was looked for, except any that an order of spins or orbitals brings, so the crystal may be unstable against one.", "The hull is built from a list of measured and predicted phases of these elements, in the same method. Most of those were relaxed by a learned potential and then loosely by DFT, which in a few left the potential's cell as it was.", "The states at the Fermi level are averaged over about 0.1 eV.", "A label such as K1 counts that element's sites, in the structure's order.", "The formation energy is relative to bcc K, α-rhombohedral B and O₂ molecules.", "Our list of phases has no other structure of this formula, so none was compared."], "structure": {"cell": {"a": 18.946, "b": 5.154, "c": 7.901, "beta": 110.95}, "sites": [["K", "4i", 0.1223, 0, 0.4333], ["K", "4i", 0.1754, 0, 0.9657], ["K", "4i", 0.3038, 0, 0.704], ["K", "4i", 0.4715, 0, 0.2698], ["B", "2a", 0, 0, 0], ["B", "4i", 0.3163, 0, 0.3163], ["O", "4i", 0.0122, 0, 0.8517], ["O", "4i", 0.2454, 0, 0.3345], ["O", "4i", 0.3219, 0, 0.1461], ["O", "4i", 0.3817, 0, 0.4731]], "relaxed_in": "r²SCAN", "before_relaxation": {"source": "a calculated one from the Alexandria database", "space_group": "C2/m", "cell": {"a": 19.229, "b": 5.199, "c": 8.195, "beta": 110.97}, "sites": [["K", "4i", 0.1191, 0, 0.4308], ["K", "4i", 0.1772, 0, 0.9704], ["K", "4i", 0.3023, 0, 0.6921], ["K", "4i", 0.4695, 0, 0.2675], ["B", "2a", 0, 0, 0], ["B", "4i", 0.3161, 0, 0.3186], ["O", "4i", 0.0117, 0, 0.8557], ["O", "4i", 0.2452, 0, 0.3346], ["O", "4i", 0.3222, 0, 0.1538], ["O", "4i", 0.381, 0, 0.472]]}}, "values": {"formation_energy_eV_per_atom": -1.988, "energy_above_hull_meV_per_atom": 83, "cohesive_energy_eV_per_atom": 4.52, "band_gap_eV": 0.0, "states_at_fermi_level_per_eV_per_atom": 0.07, "unenhanced_sommerfeld_coefficient_mJ_per_K2_per_mol_of_atoms": 0.16, "density_g_per_cm3": 2.18, "volume_Å3_per_atom": 18.96, "magnetic_order": "none", "dimensions_of_bonding": 3, "is_polar": false, "nearest_neighbours_Å": {"B–O": 1.27, "K–O": 2.63}, "neighbours": {"K1": "4 O (2 at 2.69, 1 at 2.71 and 1 at 2.73 Å) [KO₄, with angles of 97, 101, 114 and 147°]", "K2 and K4": "5 O at 2.63 to 2.89 Å", "K3": "5 O (2 at 2.72, 2 at 2.73 and 1 at 3.39 Å) and 3 K (2 at 3.30 and 1 at 3.34 Å) [2 more O at 3.97 Å]", "B1": "2 O at 1.27 Å (180° apart)", "B2": "3 O (1 at 1.39 and 2 at 1.40 Å)", "O1": "1 B at 1.27 Å and 4 K (1 at 2.73, 2 at 2.81 and 1 at 2.89 Å)", "O2 and O4": "1 B at 1.40 Å and 5 K at 2.69 to 2.80 Å", "O3": "1 B at 1.39 Å and 5 K (4 at 2.63 to 2.73 and 1 at 3.39 Å)"}, "shortest_distances_of_other_pairs_Å": {"K–B": 3.08}, "lowest_mixture_of_other_formulas": [{"formula": "K4B2O5", "space_group": "C2/c", "share_of_atoms": 0.579, "formation_energy_eV_per_atom": -2.24, "structure_is_by_analogy": true}, {"formula": "K3BO3", "space_group": "P2_1/c", "share_of_atoms": 0.368, "formation_energy_eV_per_atom": -2.101, "structure_is_by_analogy": true}, {"formula": "K", "share_of_atoms": 0.053}], "energy_above_that_mixture_meV_per_atom": 83}, "notes_on_the_results": {"notes": ["No moments survive from a start with parallel spins."]}, "run_times": {"relaxation_and_ground_state": ["The learned potential PET-MAD, first guess at the structure, which DFT may not use (19 atoms): 15 s on 4 vCPUs (AMD EPYC).", "r²SCAN single point (19 atoms, 36 k-points, spin-polarised): 41 s on 4 vCPUs (Intel Xeon).", "r²SCAN single point, 3 runs (19 atoms): from 8 s (96 k-points, light settings) to 32 s (288 k-points) on 16 vCPUs (Intel Xeon), summing to 53 s.", "r²SCAN relaxation (19 atoms, 135 k-points, 6 steps): 22 s on 16 vCPUs (Intel Xeon).", "r²SCAN single point with band energies (19 atoms, 135 k-points, bands at 193 k-points): 30 s on 16 vCPUs (Intel Xeon).", "Together these used 32 vCPU-minutes."]}}